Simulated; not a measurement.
{"formula": "CaZnF5", "space_group": "C2/c", "property": "orbital make-up of the electronic states", "method": {"name": "r²SCAN, with Löwdin's projections of the states", "program": "our DFT code", "known_error": "In our tests on 61 crystals, our DFT code and VASP agreed within 0.05 eV on a centre and 1 point on a share nine times in ten, but another choice of orbitals often changes a share by 10 to 60% of itself, and typically moves a centre by 0.1 eV, or by 0.3 for an early metal's d and 0.7 for a metal's p."}, "notes": ["Our DFT code projects the states on free atoms' orbitals, made orthogonal by Löwdin's method, and our own script averages over energy, so counts and shares are approximate.", "A shell's centre is the mean energy of the middle 80% of its filled states, over all its element's atoms, and its marks are the means around their 10% and 90% points. Its count includes its share of the bonds, so a formally empty shell has one too.", "What a shell has below the lowest energy that is counted, as in the 2s bands of N, O and F, is left out, so its count can be short.", "In our tests against measurement (in arXiv:1505.05245 and arXiv:2007.11150), r²SCAN put the d states of Zn and Cd 1.6 to 3.2 eV too high.", "Energies are from the Fermi level, and states are counted down to −12 eV, or −17 for Zn 3d. A shell may have gaps between its marks, so its centre is a mean and needn't be a level. Weight in a distant band can pull a mark far out, and the centre too.", "Densities of states are of both spins, and are converged to about 5%, except beside narrow peaks and in dips. Those at the Fermi level are averaged over about 0.1 eV, so beside a steep edge they take in its tail.", "The rest of the states lies in shells that aren't named, such as most elements' outer s, or in no orbital, as between the atoms. Most metals' empty p shells aren't projected on, so their neighbours' counts and shares take in part of that weight.", "The empty d shell of Ca is projected on for the shares, and not for the counts.", "The d shell of Ca is wide enough to take in part of the neighbours' states, so its weight at the Fermi level can be too high.", "The remaining notes are on the crystal's structure and ground state.", "Without a U, r²SCAN can turn an insulating oxide or halide with moments into a metal.", "r²SCAN can give a metal moments that are too large, or that the real one lacks, and can choose the wrong order."], "caution": "The crystal's structure or ground state is in some doubt; see the notes after the results.", "values": {"filled_shells": {"Zn 3d": {"electrons_per_atom": 9.6, "centre_eV": -4.76, "lower_mark_eV": -5.8, "upper_mark_eV": -1.8}, "F 2p": {"electrons_per_atom": 5.7, "centre_eV": -1.92, "lower_mark_eV": -4.4, "upper_mark_eV": -0.8}}, "states_at_the_fermi_level_per_eV_per_atom": 0.23, "mean_states_per_eV_per_atom_in_ranges_from_the_fermi_level": {"−1.5 to 0 eV": 1.2, "−0.3 to 0 eV": 0.17, "0 to 0.3 eV": 0.33, "0 to 1.5 eV": 0.095}, "shares_at_the_fermi_level_percent": {"F 2p": 69, "Zn 3d": 27, "Ca 3d": 2, "the rest": 2}, "states_at_the_fermi_level_per_eV_per_atom_of_its_element": {"Ca 3d": 0.026, "Zn 3d": 0.44, "F 2p": 0.23}}, "structure": {"cell": {"a": 8.982, "b": 6.369, "c": 7.718, "beta": 115.49}, "sites": [["Ca", "4e", 0, 0.4502, 0.25], ["Zn", "4a", 0, 0, 0], ["F", "4e", 0, 0.08, 0.25], ["F", "8f", 0.0077, 0.3019, 0.9714], ["F", "8f", 0.2267, 0.0138, 0.6157]], "relaxed_in": "r²SCAN", "starting_structure": "a calculated one from the Alexandria database"}, "ground_state": {"method": "r²SCAN", "program": "our DFT code", "energy_above_hull_meV_per_atom": 67, "magnetic_order": "ferromagnetic", "kind_of_order_is_decided_in_this_method": false}, "notes_on_the_results": {"notes": ["Within 1.5 eV of the Fermi level the density of states, per eV and atom and averaged over about 0.1 eV, is highest (2.18) at −1.35 eV. It stays above half of that from −2.12 to −0.68 eV, which reaches beyond those 1.5 eV. Within 1.5 eV of the Fermi level it is lowest (0.000) at the upper end of that range.", "The remaining notes are on the crystal's structure and ground state.", "The magnetic order is undecided, since the lowest states are too close to rank with confidence."]}, "run_times": {"this_property": ["Our DFT code, r²SCAN single point with density of states, 2 runs (14 atoms, 245 k-points, 1,690-point k-mesh for the density of states, spin-polarised): 74 to 85 s each on 16 vCPUs (AMD EPYC).", "Of these, the runs added for the analysis of the shells (methods run: r²SCAN) used 23 vCPU-minutes.", "Of these, the runs added for the analysis of the Fermi level (methods run: r²SCAN) used 20 vCPU-minutes.", "A calculation may also rest on runs that weren't added for it."]}}